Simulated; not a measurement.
{"formula": "YPtSb", "space_group": "F-43m", "property": "an insulator's quasiparticle gap, with spin–orbit coupling", "method": {"name": "G₀W₀ with spin–orbit coupling, starting from the crystal as relaxed in r²SCAN", "program": "dft", "run_in": "G₀W₀ with spin–orbit coupling", "as_run": ["G₀W₀ from r²SCAN, by the DFT code, on the structure that r²SCAN relaxed in the DFT code, with the screening's full dependence on frequency and without phonons. Each band edge is then moved as spin–orbit coupling moves it in r²SCAN."], "by_quantity": ["band gap, least direct gap: G₀W₀ from r²SCAN, plus r²SCAN's shift by spin–orbit coupling"], "in_general": "One step of many-body perturbation theory corrects the band edges, usually r²SCAN's. With elements beyond Ni, each then moves as spin–orbit coupling moves it in r²SCAN. Excitons and phonons are left out. On 23 heavy-atom crystals it missed measured gaps by 0.2 eV on average and 0.9 at worst, mostly too wide. Beyond those, CsF's was 0.8 too narrow. Those tests extrapolated the basis, where this calculation takes the DFT code's correction for it, and their errors needn't hold where compact d or f levels form a band edge. The DFT code calculates the quasiparticle levels, and r²SCAN's with and without the coupling. Our own scripts extrapolate the first in k-points, apply the DFT code's correction for the incomplete basis, interpolate them onto the crystal's denser bands, and add the coupling's effect.", "caveats": ["No parameter was fitted to measurement, but r²SCAN is G₀W₀'s usual start here because it came nearest to measured gaps in tests, which may have included this crystal."]}, "notes": ["G₀W₀ from r²SCAN, by the DFT code, on the structure that r²SCAN relaxed in the DFT code, with the screening's full dependence on frequency and without phonons. Each band edge is then moved as spin–orbit coupling moves it in r²SCAN."], "caution": "Some of these results are doubtful; see the notes after them.", "values": {"band_gap_by_G₀W₀_plus_r²SCAN's_shift_by_spin–orbit_coupling_in_eV": 0.35, "least_direct_gap_by_G₀W₀_plus_r²SCAN's_shift_by_spin–orbit_coupling_in_eV": 0.35, "excess_of_the_least_direct_gap_over_the_band_gap_by_G₀W₀_plus_r²SCAN's_shift_by_spin–orbit_coupling_in_eV": 0}, "structure": {"cell": {"a": 6.585}, "sites": [["Y", "4a", 0, 0, 0], ["Pt", "4c", 0.25, 0.25, 0.25], ["Sb", "4b", 0.5, 0.5, 0.5]], "relaxed_in": "r²SCAN", "starting_structure": "a measured one from the Crystallography Open Database"}, "notes_on_the_results": {"notes": ["Band gap in G₀W₀, with spin–orbit coupling: 0.35 eV, direct, at Γ. Without the coupling the band gap is 0.55 eV. The steps and the error that follow are of that gap.", "In r²SCAN, G₀W₀'s two edge states lie 0.46 eV apart. With bare exact exchange in place of r²SCAN's exchange and correlation they would lie 4.5 eV apart, so screening takes back 3.9 eV. The quasiparticles' weights Z are 0.77 at the top and 0.77 at the bottom.", "Convergence: 216 k-points, with the screening and the empty bands cut off at 100 eV, give an unconverged 0.70 eV between the final edge states. Extrapolating the mesh, from 64 and 216 points, changes that by +0.02 eV. The DFT code's own correction for the incomplete basis, taken from two further runs on that finer mesh, one without it and one with it and with the program's own choice of bands and screening cutoff, changes those states' separation by −0.17 eV. The numerical error is about ±0.25 eV, mostly from the basis. That error's share from the basis isn't measured for this crystal, but is taken as 40% of the correction, and at least 0.25 eV.", "The compact d levels of Pt converge very slowly with the basis in GW, so where they form a band edge, the gap rests on the DFT code's correction for that basis, and may be off by a few tenths of an eV. But its accuracy isn't established for Pt, where the error may be larger. With the coupling, r²SCAN's least direct gap is 0.25 eV. Its bands are taken not to be inverted, since the states on the gap's two sides don't exchange their weights on the elements."], "on_the_method": {"caveats": ["The compact d levels of Pt converge very slowly with the basis in GW, so where they form a band edge, the gap rests on the DFT code's correction for that basis, and may be off by a few tenths of an eV. But its accuracy isn't established for Pt, where the error may be larger.", "The numerical error is about ±0.25 eV, mostly from the basis. That error's share from the basis isn't measured for this crystal, but is taken as 40% of the correction, and at least 0.25 eV."], "uncertainty_of_the_calculation": {"band gap": "0.25 eV"}}}, "run_times": {"this_calculation": ["G₀W₀@r²SCAN quasiparticle energies with their ground state, 2 runs (3 atoms, 184 bands, 100 eV screening cutoff): 9 s (4×4×4 k-mesh) and 21 s (6×6×6 k-mesh) on 4 vCPUs (Intel Xeon).", "G₀W₀@r²SCAN quasiparticle energies without the basis correction, with their ground state (3 atoms, 6×6×6 k-mesh, 184 bands, 100 eV screening cutoff): 57 s on 4 vCPUs (Intel Xeon).", "G₀W₀@r²SCAN quasiparticle energies with the basis correction, with their ground state (3 atoms, 6×6×6 k-mesh, 128 bands, 100 eV screening cutoff): 57 s on 4 vCPUs (Intel Xeon).", "r²SCAN single point with band energies, 2 runs (3 atoms): 4 s (7×7×7 k-mesh, bands at 13 k-points) and 4 s (6×6×6 k-mesh, bands at 7 k-points) on 4 vCPUs (Intel Xeon).", "r²SCAN+SOC single point with band energies, 2 runs (3 atoms, 6×6×6 k-mesh): 7 s (bands at 7 k-points) and 9 s (with a search for the band edges over many further k-points) on 4 vCPUs (Intel Xeon).", "Together these used 11 vCPU-minutes."]}}